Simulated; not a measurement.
{"title": "A matched pair for the selective deposition of Mo: MoCl₅, with BuSH as the inhibitor, on Mo(110) and on dried SiO₂", "precursor": "MoCl₅ [molybdenum pentachloride]", "inhibitor": "BuSH [butanethiol]", "co-reactant": "H₂ [hydrogen]", "series": ["Selective deposition: MoCl₅ [molybdenum pentachloride], after BuSH [butanethiol], on two surfaces. The first is bare Mo(110), and the second is each member in turn"], "method": "Plane-wave PAW DFT, on periodic slabs. Learned potentials quenched any glass and proposed the poses and paths, and r²SCAN+rVV10 refined the lowest, so it gives the structures, bond lengths and charges. The other functionals' energies are single points on those structures, with hybrids only where the slab has a gap. A lower pose or path may exist, and only a few sorts of first reaction were searched. On a layer those were up to three sorts at what is left of the surface, and one attack on the inhibitor.", "known_errors": "Such calculations failed our test of whether they predict a measured selectivity. A kinetic rule, which we fixed beforehand, turned their energies into a call of growth on one surface, on the other, or with no selectivity. It was right for 22 of 50 published cases (44%), where always saying “no selectivity” is right for 25. Of the 25 selective cases it got 6 and had 3 backwards, and it called 9 of the other 25 selective. Where all the functionals agreed it was right for 19 of 38. On 24 further cases it got 11, as does that same guess. This tests the slabs, the energies and that rule together, and says nothing of any one energy's accuracy. The simpler comparisons of rates that are given here weren't tested themselves, and neither they nor the methods' agreement should be read as a forecast of whether or where a film grows. Each surface is one small, ideal patch, which is taken to stay as it is. A rate is that of the most reactive site that was found, however scarce, so a face with few such sites can seem as reactive as one with many. Steps, grain boundaries, dirt, later reactions, the precursor's decomposition in the gas and the growth of nuclei are left out, so a ratio of first steps' rates isn't a film's selectivity. This method's transition states missed our check against measurements: r²SCAN+rVV10 put 18 of 19, mostly of small molecules on silicon and metals, lower against the gas than experiments do, and was off by 0.38 eV on average (76% of their mean size, or 3.7 decades in a rate at 250 °C), and rev-vdW-DF2 by 0.30 eV (59%). A second check judged r²SCAN+rVV10's mean errors by pass marks that we fixed beforehand. Its measurements are mostly of small molecules, and its desorptions mostly of weakly bound ones, near 200 K. The 55 free-energy barriers to desorption from metals were 22% off, mostly too high, which passes, but is no better than guessing one value for all (rev-vdW-DF2 was 30% off, mostly too low, and misses). Without Au and Ag r²SCAN+rVV10's error is 32%, which would miss. The 31 on bare oxides and graphite were 18% off, which passes (rev-vdW-DF2 was 29% off, and misses). The 20 prefactors of desorption were 1.5 decades off, mostly too high, which only just passes, but is no better than guessing one value for all. The 16 free-energy barriers to a first reaction on metals were 26% off, mostly too low, which misses (rev-vdW-DF2 was 26% off, mostly too low, and misses). The 14 free-energy barriers to a layer's decomposition on metals were 51% off, mostly too high, which misses, and is no better than guessing one value for all (rev-vdW-DF2 was 50% off, and misses). The worst was four times too high, in a perfect layer that left its fragments no free site, and 3 more layers gave no value. The 10 chances that a precursor reacts at a collision were 4.2 decades off, too high in 8, which misses, and is no better than guessing one value for all (rev-vdW-DF2 was 4.0 decades off, too high in 8, and misses). About half of those references are our estimates from the dose that saturates a face, whereas the calculation is for its best site. The 12 chances that H₂ or CH₄ reacts at a collision with a metal were 1.6 decades off, too high in 12, which passes (rev-vdW-DF2 was 1.0 decades off, too high in 10, and passes). The 43 full layers' densities were 27% off, which misses. On metals the outcome was right for 42 of 43 molecules that react on heating, and 18 of 27 that leave whole, which misses. Another 5 of its slowest cases hadn't ended. No rate was checked for a precursor of Mo, Ru or Hf, on a native oxide, or for any precursor on a layer. The dried SiO₂ slab isn't in its lowest form. The values here count from the slab as it was prepared, unless they say otherwise. ", "definitions": "Energies are electronic ones, in eV, with no zero-point term. A binding energy, a top and a reaction energy count from the surface and the molecule apart, and are negative where they lie lower. A reaction's top is its highest saddle, or what stands in for one, and its products may lie higher still. Its barrier is that top above the whole molecule's bound state, as it's given. No barrier was searched between that state and the gas or a path's start, so the desorption barrier is taken as the binding's size. A reaction's values are those of the site where its path was followed, and its product may lie lower at another. A table of the fastest reaction's rates takes each method's own fastest at each temperature. But on a layer each reaction's way in from the gas was followed too, and gives the top where it's the harder step. A layer's loss counts from the intact layer, with any co-reactant apart. It's that of one of the better-held molecules, so a weaker one may go sooner, and the last ones later. A method that has no value for it is given r²SCAN+rVV10's in the fates. Those and the uptakes are a freshly dosed layer's, before any co-reactant. A star marks what is bound to the surface, and ·H a molecule or ligand that has taken up a hydrogen.", "rates": {"about": "Rates are by transition-state theory, from each named method's energies on r²SCAN+rVV10's structures, with a value for each temperature. The spread is the range of the methods' logarithms. rev-vdW-DF2 and optB88-vdW are close kin, so their agreement shows little. Gases are ideal, with their translation, rigid rotation, symmetry number and spin. Calculated vibrations are r²SCAN+rVV10's harmonic ones, of the whole molecule and of the surface's light atoms that it engages. A small imaginary one counts as real, and any under 50 cm⁻¹ is raised to that. Vibrations from the clean face are r²SCAN+rVV10's harmonic ones for the same sort of state without the inhibitor, so they leave out any entropy that crowding takes. Estimated vibrations come from a rule of ours, which turns a gas's rigid motions into soft vibrations and is fitted to calculated ones, so their prefactors are only typical ones. On 919 calculated states, most of them outside that fit, it misses the free energy's thermal part by 12% on average (about 13-fold in a rate at 280 °C), and by far more with bulky ligands, so it's shifted to match a like calculated state where there is one. Every site is taken to cover 0.2 nm², to match the calculated one, to ignore its neighbours and to trap each molecule that strikes it while it's empty. Desorption follows from that by detailed balance. “At once” marks a constant over kT/h, about 10¹³ s⁻¹, where this theory fails and no spread is given. A reaction's rate is how fast an unreacted site is converted for good, if that were its only reaction. A product can fall back until its by-product leaves, or until a further step uses it up, which is assumed to take a second. Only the time that a site spends unreacted is counted, unless a reaction's note says otherwise, so a rate can exceed that step's. A reaction with no barrier, whose product lies below the bound molecule, is taken straight from the gas, with no wait as that molecule, so its rate is an upper limit. A layer's group that leaves as a molecule counts as lost only once it's in the gas. An H atom that splits off an arriving molecule on a metal is assumed not to return. The rate includes the wait for a molecule, so it can't exceed the collisions, and methods that all reach that limit may still differ on the barrier. Tunnelling, other conformers and a weakly bound molecule's free gliding are left out, so the spread isn't the whole error. These are single steps on an ideal face, and not rates of growth.", "celsius": [250, 400, 550], "pressures_Pa": {"precursor": 10, "inhibitor": 100, "co-reactant": 100}}, "surfaces": {"Mo(110)": {"is": "bare Mo(110)", "work_function_eV": {"r²SCAN+rVV10": 4.74}}, "dried SiO₂": {"is": "dried amorphous SiO₂, with strained, exposed Si and 1.4 free OH per nm²", "note": "This is one patch of 1.5 nm² of one glass, whose sites differ from each other and from other patches'. It has strained small rings, and hollows about 5 Å deep. Its two silanols are a vicinal pair, with no hydrogen bond. One top Si is strongly flattened, and may be unusually reactive.", "slab's_band_edges_from_the_vacuum_eV": {"r²SCAN+rVV10": {"highest_filled": -8.0, "lowest_empty": -2.2}, "HSE06-D3(BJ)": {"highest_filled": -8.93, "lowest_empty": -2.02}}}}, "precursor_on_the_clean_surfaces": {"Mo(110)": {"cell": "1.12 nm², 64 atoms before the gas, 3×3 k-points and 510 eV", "doubts": ["Some of these results are doubtful; see the notes after them."], "whole_molecule": {"held_by": "4 bonds between its Mo and the face's Mo and 8 bonds between its Cl and the face's Mo", "shortest_distances_Å": {"its Mo to the face's Mo": 2.58, "its Cl to the face's Mo": 2.41}, "its_most_stretched_bond": "Mo–Cl, by 16%", "bader_charge_of_the_bound_molecule_e": -1.8, "binding_energy_eV": {"r²SCAN+rVV10": -6.78, "rev-vdW-DF2": -6.31, "optB88-vdW": -6.23, "spread": "0.55 eV (8%)"}, "vibrations": "calculated", "desorption": {"log10_prefactor_per_second_at_400_C": 17.4, "log10_rate_constant_per_second": {"r²SCAN+rVV10": [-46.6, -32.3, -23.3], "rev-vdW-DF2": [-42.0, -28.8, -20.4], "optB88-vdW": [-41.3, -28.2, -19.9], "spread": [5.3, 4.1, 3.4]}}}, "fastest_reaction_by_r²SCAN+rVV10_at_400_C": {"equation": "MoCl₅ → MoCl₄* + Cl*", "doubts": ["Some of these results are doubtful; see the notes after them."], "sort": "scission of its Mo–Cl bond", "bader_charge_of_the_gas's_atoms_at_its_end_e": -2.19, "reaction_energy_eV": {"r²SCAN+rVV10": -7.56, "rev-vdW-DF2": -6.98, "optB88-vdW": -6.85, "spread": "0.71 eV (9%)"}, "vibrations": "calculated", "notes_on_the_results": {"doubts": ["No barrier was found on the path to its product, so its rate is an upper limit."]}}, "notes_on_the_results": {"doubts": ["The search for poses also met a reacted state (MoCl₅ → MoCl₃* + Cl* + Cl*) at about -7.7 eV in r²SCAN+rVV10, below the bound molecule and every product on the surface that is given. No path to it is given, so the molecule may be held more firmly than these values and rates suggest."]}}, "dried SiO₂": {"cell": "1.45 nm², 95 atoms before the gas, 1×1 k-points and 540 eV", "whole_molecule": {"held_by": "1 bond between its Cl and the face's Si and 1 bond between its Mo and the face's O", "shortest_distances_Å": {"its Cl to the face's Si": 2.3, "its Mo to the face's O": 2.22}, "its_most_stretched_bond": "Mo–Cl, by 14%", "bader_charge_of_the_bound_molecule_e": -0.01, "binding_energy_eV": {"rev-vdW-DF2": -0.77, "optB88-vdW": -1.01, "HSE06-D3(BJ)": -1.08}, "vibrations": "calculated", "desorption": {"log10_prefactor_per_second_at_400_C": 17.9, "log10_rate_constant_per_second": {"rev-vdW-DF2": ["at once", "at once"], "optB88-vdW": [9.5, 11.4, 12.6], "HSE06-D3(BJ)": [8.8, 10.9, 12.1]}}}, "fastest_reaction_by_r²SCAN+rVV10_at_400_C": {"equation": "MoCl₅ → MoCl₄* + Cl*, opening one of the face's Si–O bonds", "doubts": ["Some of these results are doubtful; see the notes after them."], "sort": "scission of its Mo–Cl bond", "bader_charge_of_the_gas's_atoms_at_its_end_e": -0.38, "reaction_energy_eV": {"r²SCAN+rVV10": -3.15, "rev-vdW-DF2": -2.7, "optB88-vdW": -3.0, "HSE06-D3(BJ)": -3.44, "spread": "0.74 eV (23%)"}, "vibrations": "calculated", "notes_on_the_results": {"doubts": ["No barrier was found on the path to its product, so its rate is an upper limit."]}}}}, "inhibitor_on_the_clean_surfaces": {"Mo(110)": {"cell": "1.12 nm², 64 atoms before the gas, 3×3 k-points and 510 eV", "whole_molecule": {"held_by": "2 bonds between its S and the face's Mo", "shortest_distances_Å": {"its S to the face's Mo": 2.42}, "bader_charge_of_the_bound_molecule_e": -0.24, "binding_energy_eV": {"r²SCAN+rVV10": -2.05, "rev-vdW-DF2": -1.85, "optB88-vdW": -1.84, "spread": "0.21 eV (10%)"}, "vibrations": "calculated", "desorption": {"log10_prefactor_per_second_at_400_C": 17.8, "log10_rate_constant_per_second": {"r²SCAN+rVV10": [-0.9, 3.3, 5.9], "rev-vdW-DF2": [1.0, 4.8, 7.1], "optB88-vdW": [1.1, 4.9, 7.2], "spread": [2.0, 1.6, 1.3]}}}, "fastest_reaction_by_r²SCAN+rVV10_at_400_C": {"equation": "BuSH → C₄H₉S* + H*", "sort": "a reaction in which its S–H bond parts", "lengths_at_its_top_Å": {"S–H, parting": 1.41}, "bader_charge_of_the_gas's_atoms_at_its_end_e": -1.1, "vibrations": "calculated and estimated", "log10_prefactor_per_second_at_400_C": 12.4}, "other_reactions": [{"equation": "BuSH → SBu* + H*, by S–H scission"}, {"equation": "BuSH → C₄H₉S* + H*, by C–H scission"}]}, "dried SiO₂": {"cell": "1.45 nm², 95 atoms before the gas, 1×1 k-points and 540 eV", "whole_molecule": {"held_by": "1 bond between its S and the face's Si", "shortest_distances_Å": {"its S to the face's Si": 2.32}, "bader_charge_of_the_bound_molecule_e": 0.1, "binding_energy_eV": {"rev-vdW-DF2": -1.13, "optB88-vdW": -1.35, "HSE06-D3(BJ)": -1.27, "ωB97M-V": -1.17}, "vibrations": "calculated", "desorption": {"log10_prefactor_per_second_at_400_C": 17.9, "log10_rate_constant_per_second": {"rev-vdW-DF2": [8.5, 10.7, 12.0], "optB88-vdW": [6.4, 9.0, 10.6], "HSE06-D3(BJ)": [7.2, 9.6, 11.1], "ωB97M-V": [8.1, 10.3, 11.7]}}}, "fastest_reaction_by_r²SCAN+rVV10_at_400_C": {"equation": "BuSH → SBu* + H*, by S–H scission, opening one of the face's Si–O bonds", "doubts": ["Some of these results are doubtful; see the notes after them."], "sort": "scission of its S–H bond", "lengths_at_its_top_Å": {"S–H, parting": 1.49, "O–Si, parting": 2.02, "H–O, forming": 1.43, "S–Si, forming": 2.24}, "bader_charge_of_the_gas's_atoms_at_its_end_e": -0.05, "vibrations": "calculated", "log10_prefactor_per_second_at_400_C": 12.9, "notes_on_the_results": {"doubts": ["By r²SCAN+rVV10 at 400 °C its product mostly falls back, so its rate rests on the assumed further step, and would be higher if that is quicker."]}}}}, "inhibitor_layers": {"Mo(110)": {"form": "a layer of C₄H₉S from BuSH, held by S–Mo bonds (BuSH → C₄H₉S* + ½ H₂)", "molecules_in_the_cell": 9, "molecules_per_nm2": 5.9, "height_Å": 7.8, "bonds_to_the_face": {"S–Mo": {"for_each_molecule": 3.0, "mean_Å": 2.52}}, "share_of_the_face_hidden_from_above": 1.0, "widest_opening_from_above_Å": 0.0, "widest_opening_with_one_missing_Å": 0.5, "energy_of_adding_the_first_eV": {"r²SCAN+rVV10": -3.02, "rev-vdW-DF2": -2.81, "optB88-vdW": -2.8, "spread": "0.22 eV (7%)"}, "loss_by_heat": {"equation": "C₄H₉S* → C₄H₉* + S*", "doubts": ["Some of these results are doubtful; see the notes after them."], "reaction_energy_eV": {"r²SCAN+rVV10": -0.21, "rev-vdW-DF2": -0.24, "optB88-vdW": -0.14, "spread": "0.10 eV (48%)"}, "vibrations": "calculated and estimated", "notes_on_the_results": {"doubts": ["By r²SCAN+rVV10 at 400 °C its product mostly falls back, so its rate of crossing is an upper limit on its decomposing by this path.", "In C₄H₉S* → C₄H₉* + S* nothing was followed to the gas. Its products were reached by no joined path, and may still lie far above their lowest places. So the molecule may decompose nearly as fast as it crosses that top.", "Its reaction energy is that of a lower form of the product, to which no way was calculated.", "The layer is crowded, in that its weakest molecule gains 0.7 eV less than a lone one in r²SCAN+rVV10. Any one molecule's loss can relieve that, so a fast loss may only thin the layer."]}}, "loss_by_H₂": {"equation": "C₄H₉S* + H₂ → BuSH + H*", "doubts": ["Some of these results are doubtful; see the notes after them."], "reaction_energy_with_the_by_product_in_the_gas_eV": {"r²SCAN+rVV10": 1.88, "rev-vdW-DF2": 1.78, "optB88-vdW": 2.0, "spread": "0.22 eV (12%)"}, "vibrations": "calculated", "log10_rate_per_molecule_per_second": {"r²SCAN+rVV10": [-10.2, -4.6, -2.1], "rev-vdW-DF2": [-7.8, -3.8, -1.6], "optB88-vdW": [-9.7, -5.4, -2.9], "spread": [2.4, 1.6, 1.3]}, "notes_on_the_results": {"doubts": ["Its saddle is that of one stage of the reaction, and wasn't joined to the reactants and the product, so a higher one may lie on the way.", "The saddle relaxes back to a split H₂, whose energy is known only in r²SCAN+rVV10. The other methods' rates shift that by their median difference in 35 like losses on this face.", "This is of H₂'s binding. No bound state of the whole molecule was found.", "The layer is crowded, in that its weakest molecule gains 0.7 eV less than a lone one in r²SCAN+rVV10. Any one molecule's loss can relieve that, so a fast loss may only thin the layer."]}}}, "dried SiO₂": {"form": "a layer of C₄H₉S and H from BuSH, held by S–Si bonds, in which each molecule has opened one of the face's own bonds (BuSH → C₄H₉S* + H*)", "doubts": ["Some of these results are doubtful; see the notes after them."], "molecules_in_the_cell": 1, "molecules_per_nm2": 0.7, "height_Å": 1.2, "bonds_to_the_face": {"S–Si": {"for_each_molecule": 1.0, "mean_Å": 2.1}}, "share_of_the_face_hidden_from_above": 0.27, "widest_opening_from_above_Å": 7.6, "face's_protons_left_in_the_cell": {"O–H": 3}, "energy_of_adding_the_first_eV": {"r²SCAN+rVV10": -2.75, "rev-vdW-DF2": -2.45, "optB88-vdW": -2.73, "HSE06-D3(BJ)": -2.92, "ωB97M-V": -2.7, "spread": "0.47 eV (17%)"}, "loss_by_heat": {"equation": "C₄H₉S* → C₄H₈ + SH*", "reaction_energy_with_the_by_product_in_the_gas_eV": {"r²SCAN+rVV10": 1.37, "rev-vdW-DF2": 1.23, "optB88-vdW": 1.39, "HSE06-D3(BJ)": 1.45, "ωB97M-V": 1.35, "spread": "0.22 eV (16%)"}, "vibrations": "calculated"}, "notes_on_the_results": {"doubts": ["The layer that we call full hides 27% of the face, not counting the face's own groups, and has an opening 7.6 Å wide. One more molecule can be added, and only our criterion on its energy stops the layer there.", "Its first molecule's energy is -2.75 eV in r²SCAN+rVV10, where the separate calculation of its reactions on the clean face gave -2.00, at another site or in another pose or cell."]}}}, "precursor_on_a_full_layer": {"Mo(110)": {"note": "These take the layer as given, though r²SCAN+rVV10 doesn't show it to stay at 250 or 400 or 550 °C.", "cell": "1.54 nm², with 214 atoms in the slab and its layer, 2×2 k-points and a cutoff of 510 eV", "doubts": ["Some of these results are doubtful; see the notes after them."], "whole_molecule": {"held_by": "the charge that it has traded with the surface, with no bond or hydrogen bond, going by distances", "shortest_distances_Å": {"its Mo to an inhibitor's H": 2.75}, "height_of_its_Mo_above_the_undisturbed_layer's_highest_heavy_atom_Å": 2.9, "bader_charge_of_the_bound_molecule_e": -0.74, "binding_energy_eV": {"r²SCAN+rVV10": -1.75, "rev-vdW-DF2": -1.33, "optB88-vdW": -1.53, "spread": "0.42 eV (24%)"}, "vibrations": "estimated", "desorption": {"log10_prefactor_per_second_at_400_C": 16.8, "log10_rate_constant_per_second": {"r²SCAN+rVV10": [1.4, 4.8, 7.0], "rev-vdW-DF2": [5.4, 8.0, 9.6], "optB88-vdW": [3.5, 6.5, 8.4], "spread": [4.0, 3.2, 2.6]}}}, "notes_on_the_results": {"doubts": ["The whole precursor binds more strongly once it has entered between the inhibitors, which is listed as a reaction.", "The bound precursor is partly or wholly an ion, with no bond to the face or the layer. Such ions repel, so this binding holds only for about one to a cell, and doesn't show that they would fill the sites. No hybrid checked that transfer of charge, which semilocal functionals tend to overstate."]}}, "dried SiO₂": {"note": "These take the layer as given, though r²SCAN+rVV10 doesn't show it to stay at 250 or 400 or 550 °C.", "cell": "1.45 nm², with 110 atoms in the slab and its layer, 1×1 k-points and a cutoff of 540 eV", "whole_molecule": {"held_by": "bonding of its Mo to the face's O, hydrogen bonding of its Cl to the face's H and hydrogen bonding of its Cl to an inhibitor's H", "shortest_distances_Å": {"its Cl to an inhibitor's H": 2.39, "its Cl to the face's H": 2.21, "its Mo to the face's O": 2.27}, "height_of_its_Mo_above_the_undisturbed_layer's_highest_heavy_atom_Å": 0.7, "bader_charge_of_the_bound_molecule_e": -0.05, "binding_energy_eV": {"r²SCAN+rVV10": -0.95, "rev-vdW-DF2": -0.73, "optB88-vdW": -0.98, "HSE06-D3(BJ)": -1.04, "spread": "0.31 eV (33%)"}, "vibrations": "estimated", "desorption": {"log10_prefactor_per_second_at_400_C": 18.5, "log10_rate_constant_per_second": {"r²SCAN+rVV10": [10.0, 11.9, 13.1], "rev-vdW-DF2": [12.1, "at once", "at once"], "optB88-vdW": [9.7, 11.7, 12.9], "HSE06-D3(BJ)": [9.1, 11.2, 12.5], "spread": [3.0, null, null]}}}, "fastest_reaction_by_r²SCAN+rVV10_at_400_C": {"equation": "[C₄H₉S]* + MoCl₅ → Cl* + [C₄H₉S]MoCl₄, where the inhibitor's group is in square brackets", "doubts": ["Some of these results are doubtful; see the notes after them."], "sort": "an attack at the S that anchors the inhibitor, with a ligand going to the face's Si", "lengths_at_its_top_Å": {"Mo–Cl, parting": 2.81, "S–Si, parting": 2.85, "Mo–S, forming": 2.36, "Cl–Si, forming": 2.21}, "reaction_energy_with_the_by_product_in_the_gas_eV": {"r²SCAN+rVV10": -0.37, "rev-vdW-DF2": -0.35, "optB88-vdW": -0.19, "HSE06-D3(BJ)": -0.31, "spread": "0.18 eV (49%)"}, "desorption_barrier_of_the_by_product_eV": {"r²SCAN+rVV10": 0.66, "rev-vdW-DF2": 0.58, "optB88-vdW": 0.83, "HSE06-D3(BJ)": 0.8, "spread": "0.25 eV (38%)"}, "vibrations": "estimated", "log10_prefactor_per_second_at_400_C": 13.2, "notes_on_the_results": {"doubts": ["Its saddle is so flat that the precursor's and the reacting atoms' vibrations show no unstable mode, so it may be only a shoulder."]}}, "other_reactions": [{"equation": "MoCl₅ → MoCl₄* + Cl*", "r²SCAN+rVV10": {"reaction_energy_eV": -1.32}, "notes_on_the_results": {"doubts": ["At 400 °C its product mostly falls back."]}}]}}, "precursor_on_a_layer_with_one_molecule_missing": {"Mo(110)": {"note": "These take the layer as given, though r²SCAN+rVV10 doesn't show it to stay at 250 or 400 or 550 °C.", "cell": "1.54 nm², with 200 atoms in the slab and its layer, 2×2 k-points and a cutoff of 510 eV", "doubts": ["Some of these results are doubtful; see the notes after them."], "not_searched": ["The products of scission of its Mo–Cl bond didn't keep their bonds as DFT relaxed them."], "whole_molecule": {"held_by": "the charge that it has traded with the surface, with no bond or hydrogen bond, going by distances", "shortest_distances_Å": {"its Cl to an inhibitor's H": 2.59}, "height_of_its_Mo_above_the_undisturbed_layer's_highest_heavy_atom_Å": 1.5, "bader_charge_of_the_bound_molecule_e": -0.89, "binding_energy_eV": {"r²SCAN+rVV10": -2.23, "rev-vdW-DF2": -1.7, "optB88-vdW": -1.92, "spread": "0.53 eV (24%)"}, "vibrations": "estimated", "desorption": {"log10_prefactor_per_second_at_400_C": 16.8, "log10_rate_constant_per_second": {"r²SCAN+rVV10": [-3.3, 1.2, 4.1], "rev-vdW-DF2": [1.8, 5.2, 7.3], "optB88-vdW": [-0.2, 3.6, 6.0], "spread": [5.1, 4.0, 3.2]}}}, "fastest_reaction_by_r²SCAN+rVV10_at_400_C": {"doubts": ["Some of these results are doubtful; see the notes after them."], "sort": "an attack at the S that anchors the inhibitor, with a ligand going to the face's Mo", "reaction_energy_eV": {"r²SCAN+rVV10": -4.33, "rev-vdW-DF2": -4.27, "optB88-vdW": -4.29, "spread": "0.06 eV (1%)"}, "vibrations": "estimated", "log10_prefactor_per_second_at_400_C": 12.2, "notes_on_the_results": {"doubts": ["A constrained structure stands in for its transition state, so its rate is rough.", "Its top is a structure with the whole precursor held where its way in between the inhibitors was hardest in the learned potential. That top, and so the barrier, are those of getting in between the inhibitors, and not of the change in bonds.", "The surface without what leaves was built afresh from the undisturbed layer, which gave a lower form than the search's own. No path to that form was searched.", "Other bonds changed too, or an inhibitor was pushed up, and the energies include that."]}}, "notes_on_the_results": {"doubts": ["The whole precursor binds more strongly once it has entered between the inhibitors, which is listed as a reaction.", "The bound precursor is partly or wholly an ion, with no bond to the face or the layer. Such ions repel, so this binding holds only for about one to a cell, and doesn't show that they would fill the sites. No hybrid checked that transfer of charge, which semilocal functionals tend to overstate."]}}, "dried SiO₂": "The cell holds one molecule, so this is the clean surface."}, "comparison": {"about": "These are calculated steps on ideal slabs, and no forecast of whether or where a film grows, even where the methods agree. A rule that we built on such steps called 22 of 50 published cases of selective deposition rightly (44%), where always saying “no selectivity” gets 25. What follows comes from the same states as the rates above. The precursor's uptake is how often an empty site gains it for at least a second. Where the bound molecule stays that long, every collision is assumed to count, less any that a calculated saddle before that state turns back. Otherwise it's the collisions times the chance of its likeliest reaction that leaves its central atom there. It has a range where a product can fall back or carry that atom off, or where the whole molecule, if it ignored its neighbours, would fill most sites but leaves within a second, as the further step that uses that state up takes a second or no time. Where r²SCAN+rVV10 has a by-product leave within that second, its calculated exit is the further step, and gives no range. By our own criterion the inhibitor stays where a lone molecule takes the layer's form within 100 s at 100 Pa, and then can't return to the gas within a second. A form that loses an H to a metal, or an acidic one to a bare metallic nitride's N or a metal's adsorbed O (whose hop to the metal is assumed), stays instead unless it's over 0.2 eV uphill in free energy, with that H adsorbed or gone as H₂ at 0.1 Pa, and always where we lack the H's energy. The layer is then taken to be complete, unless heat removes one of its molecules, or takes one over the top of a scission on a metal (other than a β hydrogen's), within a second, which may only thin it, and the precursor then has no rate. Nor has it where a form that wouldn't last crosses such a top, or loses one of two fragments other than H, sooner than it returns to the gas. Otherwise, where no form stays the surface is taken to be clean, though a few molecules may still break there, and where only another form does, whose layer wasn't calculated, the precursor has no rate. A layer is full by our own cut-off on what a further molecule gains, and a missing molecule's site is as it was before the inhibitor came. Further bonds, cross-links and reactions of a molecule's leftover ligands are left out, and only a few sorts of loss were searched. A form that has given off a by-product is assumed not to return, though on a hydroxylated oxide it might, by taking a neighbouring OH's proton.", "the_inhibitor's_fate": {"Mo(110)": {"r²SCAN+rVV10": ["thins or decomposes", "thins or decomposes", "thins or decomposes"], "rev-vdW-DF2": ["thins or decomposes", "thins or decomposes", "thins or decomposes"], "optB88-vdW": ["thins or decomposes", "thins or decomposes", "thins or decomposes"]}, "dried SiO₂": {"r²SCAN+rVV10": ["has no known fate (its layer's energies and a lone molecule's disagree)", "has no known fate (its layer's energies and a lone molecule's disagree)", "doesn't stay but may change the face"], "rev-vdW-DF2": ["has no known fate (its layer's energies and a lone molecule's disagree)", "doesn't stay by the paths that were found", "doesn't stay but may change the face"], "optB88-vdW": ["stays", "has no known fate (its layer's energies and a lone molecule's disagree)", "doesn't stay but may change the face"], "HSE06-D3(BJ)": ["stays", "has no known fate (its layer's energies and a lone molecule's disagree)", "doesn't stay but may change the face"], "ωB97M-V": ["has no known fate (its layer's energies and a lone molecule's disagree)", "has no known fate (its layer's energies and a lone molecule's disagree)", "doesn't stay"]}}, "log10_of_the_precursor's_uptake_on_Mo(110)_over_that_on_dried SiO₂": {"without the inhibitor": {"r²SCAN+rVV10": [0.0, 0.0, 0.0], "rev-vdW-DF2": [0.0, 0.0, "0.0 to 1.6"], "optB88-vdW": [0.0, 0.0, 0.2], "spread": [0.0, 0.0, 1.6]}}, "at_400_C": {"without the inhibitor": "By r²SCAN+rVV10, on Mo(110) the precursor binds by 6.8 eV and stays, and is assumed to be taken up at every collision, which is an upper limit, as any barrier on its way in is left out. On dried SiO₂ the precursor is taken up by reacting (MoCl₅ → MoCl₄* + Cl*, opening one of the face's Si–O bonds), at about 10^4 s⁻¹. On dried SiO₂ DFT didn't search for a barrier on the way to that path's start, so the rate may be too high. Its calculated uptake is within tenfold on the two by all 3 methods. It's over 1 s⁻¹ on both by all 3 methods."}}, "run_times": {"about": "Measured hours of all the calculations that this pair draws on, most of which other records share. A card is a GPU.", "programs": ["dft", "dft", "PET-MAD-S 1.6.0", "simple-dftd3 1.7"], "r²SCAN+rVV10": {"core_hours": 1924.28}, "rev-vdW-DF2": {"core_hours": 302.44}, "optB88-vdW": {"core_hours": 258.56}, "HSE06-D3(BJ)": {"core_hours": 53.48}, "ωB97M-V": {"core_hours": 58.75}, "searches, and other runs": {"core_hours": 680.14, "card_hours": 0.25}}}